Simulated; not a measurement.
{"series": "Exchange of hydroxide, oxide or water for C₆H₆O₃, to give Zr(IV) with 1 × maltolate, at a net charge of q", "what_changes": "the net charge q, by protons", "about": "These values are gathered from the members' own records, and the series may have further members that aren't given here. A pair of members is compared in the methods that have both. The methods disagree on it if two put it in opposite orders, each by more than any stated margin, and it's otherwise too close to tell if one is within that margin. Signs are counted likewise. A percentage is null where the mean size is within the margin. Agreement between methods doesn't show that they're right.", "quantities": [{"quantity": "log₁₀ K of exchange, with 12 outer waters", "methods_and_checks": ["Single points in def2-TZVPD and SMD water, with any CCSD(T) in a local approximation (DLPNO) and near its basis limit, on B3LYP-D4's structures and vibrations of the lowest forms that a learned potential proposed, at 25 °C. Any CCSD(T) has ωB97M-V's outer waters. All methods share their arrangements, which scatter by about 6 kJ/mol a solute, so small differences between members may be chance. We found too few measured constants of this sort to check it. As a rough guide, this is the check of our binding constants. Against 553 binding constants that were measured, or follow from measured constants, ωB97M-V's values with 12 outer waters were 2.5 powers of ten off on average (50% of their mean size), with a mean error of +1.8."], "members": [{"member": "q = +2", "note": "[Zr(OH)₂(H₂O)₆]²⁺ + C₆H₆O₃ ⇌ [Zr(C₆H₅O₃)(OH)(H₂O)₄]²⁺ + 3 H₂O.", "ωB97M-V": 6.7, "PBE0-D3(BJ)": 11.5, "r²SCAN-D4": 8.4}, {"member": "q = 0", "note": "[Zr(OH)₄(H₂O)₂] + C₆H₆O₃ ⇌ [Zr(C₆H₅O₃)(OH)₃(H₂O)] + 2 H₂O.", "ωB97M-V": 7.1, "PBE0-D3(BJ)": 8.1, "r²SCAN-D4": 7.3, "CCSD(T)": 7.5}], "agreement": {"margin": 0.5, "all methods": {"on_each_member's_sign": {"agree": 2, "disagree": 0}, "on_each_pair's_order": {"agree": 0, "disagree": 0, "too_close_to_tell": 1}}, "PBE0-D3(BJ) against ωB97M-V": {"on_each_member's_sign": {"agree": 2, "disagree": 0}, "on_each_pair's_order": {"agree": 0, "disagree": 0, "too_close_to_tell": 1}, "mean_difference": 2.9, "mean_absolute_difference_as_percent_of_the_mean_size": 42.0, "mean_absolute_difference_in_changes_between_members_as_percent_of_their_mean_size": null}, "r²SCAN-D4 against ωB97M-V": {"on_each_member's_sign": {"agree": 2, "disagree": 0}, "on_each_pair's_order": {"agree": 0, "disagree": 0, "too_close_to_tell": 1}, "mean_difference": 0.95, "mean_absolute_difference_as_percent_of_the_mean_size": 13.8, "mean_absolute_difference_in_changes_between_members_as_percent_of_their_mean_size": null}}}, {"quantity": "log₁₀ K of exchange, with no outer waters", "methods_and_checks": ["Single points in def2-TZVPD and SMD water, with any CCSD(T) in a local approximation (DLPNO) and near its basis limit, on B3LYP-D4's structures and vibrations of the lowest forms that a learned potential proposed, at 25 °C. Each species' form was chosen by ωB97M-V, allowing for outer waters, and so needn't be its lowest without them, or in another method. We found too few measured constants of this sort to check it. As a rough guide, this is the check of our binding constants. Against 553 binding constants that were measured, or follow from measured constants, ωB97M-V's values with no outer waters were 9.3 powers of ten off on average (185% of their mean size), with a mean error of +9.3."], "members": [{"member": "q = +2", "note": "[Zr(OH)₂(H₂O)₆]²⁺ + C₆H₆O₃ ⇌ [Zr(C₆H₅O₃)(OH)(H₂O)₄]²⁺ + 3 H₂O.", "ωB97M-V": 11.3, "PBE0-D3(BJ)": 12.9, "r²SCAN-D4": 11.1, "LC-ωPBE-D3(BJ)": 12.8}, {"member": "q = 0", "note": "[Zr(OH)₄(H₂O)₂] + C₆H₆O₃ ⇌ [Zr(C₆H₅O₃)(OH)₃(H₂O)] + 2 H₂O.", "ωB97M-V": 8.5, "PBE0-D3(BJ)": 9.2, "r²SCAN-D4": 9.1, "LC-ωPBE-D3(BJ)": 8.9, "CCSD(T)": 9.0}], "agreement": {"margin": 0.5, "all methods": {"on_each_member's_sign": {"agree": 2, "disagree": 0}, "on_each_pair's_order": {"agree": 1, "disagree": 0}}, "PBE0-D3(BJ) against ωB97M-V": {"on_each_member's_sign": {"agree": 2, "disagree": 0}, "on_each_pair's_order": {"agree": 1, "disagree": 0}, "mean_difference": 1.15, "mean_absolute_difference_as_percent_of_the_mean_size": 11.6, "mean_absolute_difference_in_changes_between_members_as_percent_of_their_mean_size": 32.1}, "r²SCAN-D4 against ωB97M-V": {"on_each_member's_sign": {"agree": 2, "disagree": 0}, "on_each_pair's_order": {"agree": 1, "disagree": 0}, "mean_difference": 0.2, "mean_absolute_difference_as_percent_of_the_mean_size": 4.0, "mean_absolute_difference_in_changes_between_members_as_percent_of_their_mean_size": 28.6}, "LC-ωPBE-D3(BJ) against ωB97M-V": {"on_each_member's_sign": {"agree": 2, "disagree": 0}, "on_each_pair's_order": {"agree": 1, "disagree": 0}, "mean_difference": 0.95, "mean_absolute_difference_as_percent_of_the_mean_size": 9.6, "mean_absolute_difference_in_changes_between_members_as_percent_of_their_mean_size": 39.3}}}, {"quantity": "the product's shortest bond from the centre to that ligand, in Å", "methods_and_checks": ["B3LYP-D4 in C-PCM water, with no outer waters. Each species' form was chosen by ωB97M-V, allowing for outer waters, and so needn't be its lowest without them, or in another method."], "members": [{"member": "q = +2", "note": "In [Zr(C₆H₅O₃)(OH)(H₂O)₄]²⁺.", "B3LYP-D4": 2.101}, {"member": "q = 0", "note": "In [Zr(C₆H₅O₃)(OH)₃(H₂O)].", "B3LYP-D4": 2.143}]}]}